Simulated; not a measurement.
{"formula": "K3Ac3NpS8", "space_group": "R-3m", "property": "magnetic ground state among collinear orders", "method": {"name": "r²SCAN+rVV10", "program": "dft", "known_error": "On compounds of Ce, Yb and the actinides in our tests, it told rightly whether a magnet has a net moment or is an antiferromagnet in 29 of 41, and gave moments to 30 of 43 that have no magnetic order."}, "notes": ["The moments are spins alone, and a site's is that within a sphere whose radius is about 0.4 of its atom's shortest bond.", "The values with spin–orbit coupling rest on a further run, with no atom moved and the spins started along c. All the others leave it out. A small change in an actinide's spin doesn't show that the coupling matters little.", "A partly filled 5f shell has several states in r²SCAN, and a calculation can end in one that is up to 0.1 eV per atom above the lowest, with another gap and another ranking of the magnetic orders.", "The moments on neptunium are the spins alone, without the orbital moment, which opposes the spin and is usually as large or larger. The real moments on neptunium, and their order, may be quite different, or they may vanish.", "r²SCAN puts the filled 5f levels of neptunium too high and the empty ones too low, so the real gap may be much wider than r²SCAN's.", "With spin–orbit coupling a gap in r²SCAN+rVV10 is usually too narrow, so it needn't be nearer the real one than the gap without."], "caution": "Some of these results are doubtful; see the notes after them.", "values": {"magnetic_order": "antiferromagnetic", "kind_of_order_is_decided_in_this_method": false, "net_moment_μB_per_formula_unit": 0.0, "site_moments_μB": {"Np": [2.96, -2.96]}, "with_spin_orbit": {"sizes_of_spin_moments_μB": {"Np": 2.8}}, "without_it_on_the_same_k_points": {"sizes_of_spin_moments_μB": {"Np": 2.96}}, "list_of_orders_from_another_structure_or_filling": [{"order": "the ground state's order (spins opposed in 2/3 of the Np–Np pairs at 8.67 Å and 1/3 at 8.86 Å)", "energy_meV_per_magnetic_atom": -439}, {"order": "spins opposed in 2/3 of the Np–Np pairs at 8.67 Å and 2/3 at 8.86 Å", "energy_meV_per_magnetic_atom": -439}, {"order": "parallel spins", "energy_meV_per_magnetic_atom": 0}, {"order": "spins opposed in none of the Np–Np pairs at 8.67 Å and all at 8.86 Å", "energy_meV_per_magnetic_atom": 0.1}]}, "structure": {"cell": {"a": 8.678, "c": 21.898}, "sites": [["K", "9d", 0.5, 0, 0.5], ["Ac", "9e", 0.5, 0, 0], ["Np", "3a", 0, 0, 0], ["S", "6c", 0, 0, 0.2602], ["S", "18h", 0.153, 0.847, 0.0674]], "relaxed_in": "r²SCAN+rVV10", "starting_structure": "a calculated one from the Alexandria database"}, "ground_state": {"method": "r²SCAN+rVV10", "program": "dft", "energy_above_hull_meV_per_atom": 51}, "notes_on_the_results": {"notes": ["By their coarse meshes of k-points, the list's energies can be several meV off.", "The magnetic order is undecided, since the states that were compared may fill their orbitals differently. The values are for the one that ends lowest. Spins are opposed in 2/3 of the Np–Np pairs at 8.68 Å and in 1/3 at 8.85 Å. The spins form alternating (101) layers, 7.1 Å apart. With its spins parallel, the net moment is 3.00 μB per formula unit, which counts the spin outside the spheres too.", "This is the lowest state found from six collinear starts. The list's distances and energies, per Np, are from rougher runs with fewer k-points, on the structure to which parallel spins first relaxed. With the full k-points, this state lies 29 meV per Np below parallel spins. In the list, the states at 0 and +0.1 are metals.", "The starting structure's symmetry leaves electrons in a partly filled degenerate level, which this order's lower symmetry splits. Parallel spins weren't found with it split alike, so the difference between the two isn't a coupling of spins alone.", "Spin–orbit coupling, which the search of orders leaves out, splits an f shell's levels by itself, so the real crystal may gain nothing by distorting.", "The list is from before parallel spins gained 408 meV per Np, so its differences hold much of that gain, and aren't couplings of the spins.", "The ground state's band edges weren't searched for again with spin–orbit coupling, so its gap with that may be too wide."]}}